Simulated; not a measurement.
{"formula": "SrAu2Si2", "space_group": "I4/mmm", "property": "electric field gradients and quadrupole couplings", "method": {"name": "r²SCAN", "program": "dft", "known_error": "These runs use's own PAW data, which differ from the ground state's."}, "notes": ["The gradients are for atoms at rest. Vzz is the tensor's principal value of largest size. A coupling is the size of eQVzz/h, for the isotope's tabulated quadrupole moment Q (Stone, IAEA, INDC(NDS)-0833, 2021).", "Spin–orbit coupling is left out, which can move the gradients at and beside Au. In our tests it moved some heavy elements' by next to nothing, and Bi's in Bi₂Se₃ by over half.", "The remaining notes are on the crystal's structure and ground state.", "A crystal with this formula and space group has been made, but this one began from another, predicted structure, and needn't have the same arrangement of atoms."], "caution": "Some of these results are doubtful; see the notes after them.", "structure": {"cell": {"a": 4.437, "c": 10.481}, "sites": [["Sr", "2a", 0, 0, 0], ["Au", "4e", 0, 0, 0.3631], ["Si", "4d", 0, 0.5, 0.25]], "relaxed_in": "r²SCAN", "starting_structure": "a calculated one from the Alexandria database"}, "values": {"sites": {"Sr": {"Vzz_1e21_V_per_m2": 3.39, "asymmetry": 0.0, "isotope": "87Sr", "quadrupole_coupling_size_MHz": 25.0, "highest_NQR_line_MHz": 4.17}, "Au": {"Vzz_1e21_V_per_m2": 4.15, "asymmetry": 0.0, "Vzz_axis": "along c", "isotope": "197Au", "quadrupole_coupling_size_MHz": 54.9, "highest_NQR_line_MHz": 27.5}, "Si": {"Vzz_1e21_V_per_m2": -3.72, "asymmetry": 0.0}}}, "ground_state": {"method": "r²SCAN", "program": "dft", "energy_above_hull_meV_per_atom": 108, "magnetic_order": "none"}, "notes_on_the_results": {"notes": ["By Löwdin's projections in the DFT code, Au's d orbitals hold 9.51 electrons, and dxy + dx²−y² − (dxz + dyz)/2 − dz² is −0.09, with z along the axis of Vzz. These counts move charge from anions to cations, so they compare only between sites with like neighbours, and to about 0.03 electron. A positive imbalance makes Vzz more positive, but uneven p orbitals, which aren't counted, often outweigh it.", "The gradient at Au is less sure than the known error says. Those of linear gold(I) were 11 to 38% too small, and those of square-planar gold(III) up to 1.9 mm/s off, most of all where the measured one is near zero.", "At Sr and Si, a coarser mesh of k-points may change the gradient by up to a quarter, or by 0.04 × 10²¹ V/m² where it is small.", "The remaining notes are on the crystal's structure and ground state.", "Another structure of this formula, a measured one (COD 7209413) in space group I4/mmm too but with its atoms arranged differently, lies 100 meV per atom below the crystal."]}, "run_times": {"this_property": ["r²SCAN single point with electric field gradients (5 atoms, 4,000 k-points): 77 s on 4 vCPUs (Intel Xeon).", "r²SCAN single point with electric field gradients on a coarser k-mesh as a check (5 atoms, 1,944 k-points): 37 s on 4 vCPUs (Intel Xeon).", "r²SCAN single point (5 atoms, 864 k-points): 11 s on 4 vCPUs (AMD EPYC).", "Together these used 8.3 vCPU-minutes."]}}